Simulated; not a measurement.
{"formula": "InAl3As4", "space_group": "P-43m", "property": "a dopant's or impurity's charge states, levels and formation energy", "of": {"defect": "W on Al's site"}, "series": ["Guests on Al's site in InAl3As4 (P-43m)", "W on Al's site in different crystals"], "results": {"r²SCAN": {"method": {"name": "r²SCAN supercell at one k-point, searched from several starting structures in PBEsol, corrected for its size, and set against HSE06's band edges, with the energies of the states that are stable or nearly so from a larger supercell of 96 atoms", "program": "VASP 6.6.1 for the supercells and the alignment of the band edges, and our DFT code for the host's permittivities, gap in HSE06 and competing phases, with our own scripts for the search, the relaxations and the size correction", "known_error": "As it's run here, against 33 measured levels of 4d and 5d metals on a site (21 in Si or Ge), this method was 0.18 eV off on average, or 14% of the gap (35% at worst), and mostly too high, where guessing mid-gap is 26% off. Any that it didn't find in the gap (5) count as at its edge. That passed our mark. The tests of the method as it's run here weren't blind: the calculation, and our rules for which values count, were refined after results on those cases had been seen, though nothing was fitted to them. Formation energies were checked only for 8 interstitial 3d metals in Si, and were 0.43 eV (16%) from measured ones on average, and mostly too low.", "formation_energies": "They are VASP's, all lowered by 0.06 eV, which is our DFT code's difference from it on single points at a charge of +1, each with its own elements. That is because VASP's PAW files here are lighter."}, "values": {"host_band_gap_in_HSE06_eV": 2.15, "stable_charges": [2, 1, 0, -1], "transition_levels": [{"charges": "+2/+1", "above_valence_band_eV": 0.12, "below_conduction_band_eV": 2.03}, {"charges": "+1/0", "above_valence_band_eV": 1.28, "below_conduction_band_eV": 0.87}, {"charges": "0/-1", "above_valence_band_eV": 1.98, "below_conduction_band_eV": 0.17}], "formation_energy_with_fermi_level_at_valence_band_top_eV": {"+3": 2.01, "+2": 1.58, "+1": 1.7, "0": 2.99, "-1": 4.97, "-2": 7.35}, "formation_energy_with_fermi_level_in_mid_gap_eV": 2.78, "growth_for_these_energies": {"favours_the_defect": "most", "chemical_potentials_from_elements_at_0_K_eV": {"W": 0.0, "Al": -1.09}, "in_equilibrium_with": ["the phases into which the crystal would decompose, in its place", "elemental W", "solid W₂As₃ from the Materials Project", "solid AlAs from the Materials Project"]}, "unpaired_electrons": {"+2": 1, "+1": 2, "0": 3, "-1": null}, "capture_of_a_carrier": {"charge_before": 0, "captures": "hole", "zero_phonon_line_eV": 1.28, "relaxation_energy_eV": 0.17, "mean_phonon_energy_meV": 28, "huang_rhys_factor": 6.1, "classical_barrier_to_nonradiative_capture_eV": 1.81, "emission_peak_if_radiative_eV": 1.11, "emission_width_at_300_K_eV": 0.23}}, "bader_charges": {"method": "Bader's partition of r²SCAN's density in our DFT code, on VASP's structures and spins, in units of e. They are usually much smaller than formal charges.", "by_the_cell's_charge": {"+2": {"guest": 1.08, "atom_that_it_replaces": 2.09, "nearest_neighbours": [{"element": "As", "count": 4, "mean_charge": -1.3, "in_the_perfect_crystal": -1.78}]}, "+1": {"guest": 1.02, "atom_that_it_replaces": 2.09, "nearest_neighbours": [{"element": "As", "count": 4, "mean_charge": -1.38, "in_the_perfect_crystal": -1.78}]}, "0": {"guest": 0.9, "atom_that_it_replaces": 2.09, "nearest_neighbours": [{"element": "As", "count": 4, "mean_charge": -1.46, "in_the_perfect_crystal": -1.78}]}, "−1": {"guest": 0.74, "atom_that_it_replaces": 2.09, "nearest_neighbours": [{"element": "As", "count": 4, "mean_charge": -1.47, "in_the_perfect_crystal": -1.78}]}}}, "second_code": {"method": "Our DFT code repeated the stable states in r²SCAN as single points on VASP's structures and spins, with its own PAW files and its own energies of the elements. It then searched each for a lower electronic state, with the spin free and the atoms held. The structures, the band edges, any change in a larger supercell and any hydrogen-like estimate are taken from the first calculation, so those aren't checked.", "levels_above_valence_band": {"(+2/+1)": {"VASP_eV": 0.12, "dft_eV": 0.13, "difference_as_percent_of_the_gap": 0.2}, "(+1/0)": {"VASP_eV": 1.28, "dft_eV": 1.28, "difference_as_percent_of_the_gap": 0.1}, "(0/−1)": {"VASP_eV": 1.98, "dft_eV": 2.01, "difference_as_percent_of_the_gap": 1.6}}, "formation_energy_from_the_elements_in_mid_gap": {"VASP_eV": 3.93, "dft_eV": 3.87, "difference_as_percent": -1.6}, "search_by_charge": {"+2": "It found no state more than 0.05 eV lower.", "+1": "It found no state more than 0.05 eV lower.", "0": "It found no state more than 0.05 eV lower.", "−1": "It found no state more than 0.05 eV lower."}}}, "HSE06": {"method": {"name": "HSE06 supercell at one k-point, with the atoms relaxed from where r²SCAN left them after a search in PBEsol, and corrected for its size, with r²SCAN's changes of energy in a larger supercell of 96 atoms", "program": "Our DFT code, after the semilocal runs in VASP 6.6.1, with our own scripts for the search, the relaxations and the size correction", "known_error": "As it's run here, against 33 measured levels of 4d and 5d metals on a site (21 in Si or Ge), this method was 0.12 eV off on average, or 10% of the gap (32% at worst), and mostly too high, where guessing mid-gap is 26% off. Any that it didn't find in the gap (6) count as at its edge. That passed our mark. The tests of the method as it's run here weren't blind: the calculation, and our rules for which values count, were refined after results on those cases had been seen, though nothing was fitted to them."}, "values": {"host_band_gap_eV": 2.15, "stable_charges": [2, 1, 0, -1], "transition_levels": [{"charges": "+2/+1", "above_valence_band_eV": 0.02, "below_conduction_band_eV": 2.13}, {"charges": "+1/0", "above_valence_band_eV": 1.14, "below_conduction_band_eV": 1.01}, {"charges": "0/-1", "above_valence_band_eV": 1.88, "below_conduction_band_eV": 0.27}], "capture_of_a_carrier": {"charge_before": 0, "captures": "hole", "zero_phonon_line_eV": 1.14, "relaxation_energy_eV": 0.18, "mean_phonon_energy_meV": 30, "huang_rhys_factor": 5.9, "classical_barrier_to_nonradiative_capture_eV": 1.34, "emission_peak_if_radiative_eV": 0.97, "emission_width_at_300_K_eV": 0.24}}}, "DD-RSH-CAM": {"method": {"name": "DD-RSH-CAM supercell at one k-point, with the atoms relaxed from where r²SCAN left them after a search in PBEsol, and corrected for its size, with r²SCAN's changes of energy in a larger supercell of 96 atoms", "program": "Our DFT code, after the semilocal runs in VASP 6.6.1, with our own scripts for the search, the relaxations and the size correction", "known_error": "As it's run here, against 31 measured levels of 4d and 5d metals on a site (21 in Si or Ge), this method was 0.17 eV off on average, or 13% of the gap (32% at worst), and mostly too high, where guessing mid-gap is 25% off. Any that it didn't find in the gap (6) count as at its edge. That passed our mark. It gave no value for 2 more. The tests of the method as it's run here weren't blind: the calculation, and our rules for which values count, were refined after results on those cases had been seen, though nothing was fitted to them."}, "values": {"host_band_gap_eV": 2.26, "stable_charges": [1, 0, -1], "transition_levels": [{"charges": "+1/0", "above_valence_band_eV": 1.16, "below_conduction_band_eV": 1.09}, {"charges": "0/-1", "above_valence_band_eV": 1.92, "below_conduction_band_eV": 0.34}], "capture_of_a_carrier": {"charge_before": 0, "captures": "hole", "zero_phonon_line_eV": 1.16, "relaxation_energy_eV": 0.18, "mean_phonon_energy_meV": 29, "huang_rhys_factor": 6.2, "classical_barrier_to_nonradiative_capture_eV": 1.31, "emission_peak_if_radiative_eV": 0.98, "emission_width_at_300_K_eV": 0.24}}}}, "agreement": "The functionals r²SCAN, HSE06 and DD-RSH-CAM agree that this defect can turn positive (a donor level) or negative (an acceptor level), but not on its charges: in r²SCAN and HSE06 it is stable at a charge of +2, +1, 0 and −1; in DD-RSH-CAM at +1, 0 and −1. A level counts here however deep it is, and needn't dope the crystal. Of the levels that can be compared, (+1/0) differs most: r²SCAN, HSE06 and DD-RSH-CAM put it 60%, 53% and 51% of the way up their gaps, and differ by 9% of the gap. These results aren't independent: the hybrids start from r²SCAN's structures and spins, or from each other's, and try no other charge, and r²SCAN takes HSE06's band edges. At a charge of −1 their spins differ, with a net moment of 0 μB in r²SCAN, 4 μB in HSE06 and 4 μB in DD-RSH-CAM.", "formation_energy_from_the_elements_in_mid_gap": {"about": "The guest comes from its element at 0 K, and any atom that it replaces returns to its own, so no compound limits their chemical potentials. The Fermi level is in the middle of HSE06's gap, and each method has its own lowest charge there. The elements have r²SCAN's structures and magnetic orders in each method, but for weak moments and moves worth under 0.05 eV, and any change that r²SCAN found in a larger supercell is added in each, unless the notes on HSE06 say otherwise. Unless it's noted otherwise, the r²SCAN and rev-vdW-DF2 values are VASP's, shifted by our DFT code's difference from it on single points in r²SCAN. The HSE06 value comes from the same code and supercells as its levels, with no dispersion forces. The rev-vdW-DF2 value comes from single points in VASP on r²SCAN's structures and spins, at each charge within 0.5 eV of the lowest in r²SCAN. HSE06's and rev-vdW-DF2's formation energies haven't been checked against measurements. HSE06's value rests on elemental W, and a hybrid is poorly suited to a metal with partly filled d bands.", "r²SCAN": {"program": "VASP, shifted towards our DFT code", "charge": 1, "energy_eV": 3.87}, "HSE06": {"program": "our DFT code", "charge": 1, "energy_eV": 4.04, "by_charge_with_fermi_level_at_valence_band_top_eV": {"+2": 2.95, "+1": 2.97, "0": 4.11, "−1": 6.0}}, "rev-vdW-DF2": {"program": "VASP, shifted towards our DFT code", "charge": 1, "energy_eV": 4.1}, "agreement": {"on_the_sign": "they agree", "spread_eV": 0.23, "spread_as_percent_of_the_mean_size": 6}}, "explaining_quantities": {"about": "These are for the first supercell, and the charges that came out stable, except those whose energy is only an estimate. Each functional relaxes from the last one's structure, and stops once it's predicted to gain under 8 meV more (16 in r²SCAN, after its first step), so distances may be a few hundredths of an Å off its own minimum, or still the last one's. One k-point can split bonds that should be equal, by as much as 6% for a soft centre in a narrow gap, and so a splitting of that size doesn't show a real distortion. A guest's move off its site may be false too. Orbitals are Kohn–Sham ones at the supercell's one k-point, which misses the band edges, and count from that functional's own valence-band top with no correction for the cell's charge, so they aren't transition levels. The nearest atoms needn't all be bonded.", "host_band_edges_on_r²SCAN's_structure_with_the_mean_potentials_aligned": {"r²SCAN": {"valence_band_top_eV": 0.0, "conduction_band_bottom_eV": 1.87}, "HSE06": {"valence_band_top_eV": -0.21, "conduction_band_bottom_eV": 1.94}}, "host_static_permittivity_in_r²SCAN_principal_values": [11.2, 11.2, 11.2], "r²SCAN": {"moments_and_shares": "within VASP's atomic spheres", "nearest_atoms_of_the_replaced_atom_Å": {"As": [2.47, 2.47, 2.47, 2.47]}, "by_charge": {"+2": {"nearest_atoms_Å": {"As": [2.45, 2.45, 2.45, 2.45]}, "guest_off_its_site_Å": 0.01, "largest_move_of_a_host_atom_Å": 0.08, "the_cell's_moment_μB": 1, "moment_on_the_guest_μB": 0.93, "highest_filled_orbital": {"eV": -0.23, "percent_on_the_guest": 59}, "lowest_empty_orbital": {"eV": 0.3, "percent_on_the_guest": 60}}, "+1": {"nearest_atoms_Å": {"As": [2.48, 2.48, 2.48, 2.48]}, "guest_off_its_site_Å": 0.01, "largest_move_of_a_host_atom_Å": 0.06, "the_cell's_moment_μB": 2, "moment_on_the_guest_μB": 1.61, "highest_filled_orbital": {"eV": 0.11, "percent_on_the_guest": 55}, "lowest_empty_orbital": {"eV": 1.25, "percent_on_the_guest": 63}}, "0": {"nearest_atoms_Å": {"As": [2.51, 2.51, 2.51, 2.51]}, "guest_off_its_site_Å": 0.02, "largest_move_of_a_host_atom_Å": 0.1, "the_cell's_moment_μB": 3, "moment_on_the_guest_μB": 2.21, "highest_filled_orbital": {"eV": 1.07, "percent_on_the_guest": 65}, "lowest_empty_orbital": {"eV": 1.7, "percent_on_the_guest": 59}}, "-1": {"is_settled": false, "nearest_atoms_Å": {"As": [2.46, 2.46, 2.47, 2.47]}, "guest_off_its_site_Å": 0.01, "largest_move_of_a_host_atom_Å": 0.04, "the_cell's_moment_μB": 0, "highest_filled_orbital": {"eV": 1.49, "percent_on_the_guest": 74}, "lowest_empty_orbital": {"eV": 2.06, "percent_on_the_guest": 53}}}}, "HSE06": {"moments_and_shares": "Hirshfeld's and Voronoi's, in our DFT code", "nearest_atoms_of_the_replaced_atom_Å": {"As": [2.47, 2.47, 2.47, 2.47]}, "by_charge": {"+2": {"nearest_atoms_Å": {"As": [2.43, 2.43, 2.44, 2.44]}, "guest_off_its_site_Å": 0.02, "largest_move_of_a_host_atom_Å": 0.08, "the_cell's_moment_μB": 1, "moment_on_the_guest_μB": 0.89, "highest_filled_orbital": {"eV": -0.38, "percent_on_the_guest": 29}, "lowest_empty_orbital": {"eV": 0.7, "percent_on_the_guest": 41}}, "+1": {"nearest_atoms_Å": {"As": [2.47, 2.47, 2.47, 2.47]}, "guest_off_its_site_Å": 0.01, "largest_move_of_a_host_atom_Å": 0.05, "the_cell's_moment_μB": 2, "moment_on_the_guest_μB": 1.58, "highest_filled_orbital": {"eV": -0.01, "percent_on_the_guest": 33}, "lowest_empty_orbital": {"eV": 1.57, "percent_on_the_guest": 39}}, "0": {"nearest_atoms_Å": {"As": [2.51, 2.51, 2.51, 2.51]}, "guest_off_its_site_Å": 0.02, "largest_move_of_a_host_atom_Å": 0.11, "the_cell's_moment_μB": 3, "moment_on_the_guest_μB": 2.23, "highest_filled_orbital": {"eV": 0.89, "percent_on_the_guest": 41}, "lowest_empty_orbital": {"eV": 2.03, "percent_on_the_guest": 36}}, "-1": {"nearest_atoms_Å": {"As": [2.54, 2.54, 2.54, 2.54]}, "guest_off_its_site_Å": 0.0, "largest_move_of_a_host_atom_Å": 0.13, "the_cell's_moment_μB": 4, "moment_on_the_guest_μB": 2.76, "highest_filled_orbital": {"eV": 1.42, "percent_on_the_guest": 40}, "lowest_empty_orbital": {"eV": 2.31, "percent_on_the_guest": 35}}}}, "DD-RSH-CAM": {"moments_and_shares": "Hirshfeld's and Voronoi's, in our DFT code", "nearest_atoms_of_the_replaced_atom_Å": {"As": [2.47, 2.47, 2.47, 2.47]}, "by_charge": {"+1": {"no_atom_moved_in_this_functional": true, "nearest_atoms_Å": {"As": [2.48, 2.48, 2.48, 2.48]}, "guest_off_its_site_Å": 0.01, "largest_move_of_a_host_atom_Å": 0.06, "the_cell's_moment_μB": 2, "moment_on_the_guest_μB": 1.65, "highest_filled_orbital": {"eV": -0.13, "percent_on_the_guest": 28}, "lowest_empty_orbital": {"eV": 1.7, "percent_on_the_guest": 38}}, "0": {"nearest_atoms_Å": {"As": [2.51, 2.51, 2.51, 2.51]}, "guest_off_its_site_Å": 0.02, "largest_move_of_a_host_atom_Å": 0.11, "the_cell's_moment_μB": 3, "moment_on_the_guest_μB": 2.29, "highest_filled_orbital": {"eV": 0.81, "percent_on_the_guest": 39}, "lowest_empty_orbital": {"eV": 2.14, "percent_on_the_guest": 35}}, "-1": {"nearest_atoms_Å": {"As": [2.54, 2.54, 2.54, 2.54]}, "guest_off_its_site_Å": 0.0, "largest_move_of_a_host_atom_Å": 0.13, "the_cell's_moment_μB": 4, "moment_on_the_guest_μB": 2.82, "highest_filled_orbital": {"eV": 1.37, "percent_on_the_guest": 38}, "lowest_empty_orbital": {"eV": 2.43, "percent_on_the_guest": 34}}}}}, "structure": {"host": {"relaxed_in": "r²SCAN", "relaxed_by": "our DFT code", "cell": {"a": 5.781}, "sites": [["In", "1a", 0, 0, 0], ["Al", "3c", 0, 0.5, 0.5], ["As", "4e", 0.2605, 0.2605, 0.2605]], "starting_structure": "an ordered model of a disordered alloy, made by putting other elements into a structure from the Materials Project or the Crystallography Open Database and relaxing it with the learned potential PET-OMat"}, "defect_in_r²SCAN": {"supercell_vectors_Å": [[-5.781, -5.781, 5.781], [-5.781, 5.781, 5.781], [-5.781, 0.0, -11.561]], "the_16_nearest_atoms_from_the_guest_by_charge_Å": {"+2": [["As", 1.52, -1.36, -1.35], ["As", -1.52, -1.36, 1.35], ["As", -1.53, 1.36, -1.35], ["As", 1.54, 1.36, 1.34], ["In", -0.03, 2.9, 2.9], ["In", 0.04, 2.89, -2.91], ["In", 0.08, -2.91, 2.9], ["In", -0.07, -2.91, -2.91], ["Al", -2.92, -2.93, -0.05], ["Al", -2.91, 0.04, 2.93], ["Al", 2.93, -2.92, 0.05], ["Al", -2.93, -0.05, -2.92], ["Al", 2.92, 0.04, -2.93], ["Al", 2.94, -0.05, 2.92], ["Al", -2.93, 2.93, 0.04], ["Al", 2.94, 2.93, -0.04]], "+1": [["As", 1.53, 1.38, 1.38], ["As", -1.53, 1.38, -1.38], ["As", 1.52, -1.39, -1.39], ["As", -1.52, -1.39, 1.39], ["In", -0.01, 2.9, 2.9], ["In", 0.05, -2.9, 2.89], ["In", 0.02, 2.9, -2.91], ["In", -0.04, -2.9, -2.9], ["Al", -2.91, -2.91, -0.03], ["Al", -2.91, 0.03, 2.91], ["Al", -2.92, -0.04, -2.91], ["Al", 2.92, -2.91, 0.03], ["Al", 2.92, 0.03, -2.92], ["Al", 2.93, -0.03, 2.91], ["Al", -2.92, 2.92, 0.03], ["Al", 2.93, 2.92, -0.03]], "0": [["As", 1.6, -1.35, -1.38], ["As", 1.6, 1.38, 1.35], ["As", -1.59, 1.39, -1.36], ["As", -1.6, -1.36, 1.38], ["In", 0.02, -2.84, 2.84], ["In", -0.01, -2.84, -2.85], ["In", 0.03, 2.87, 2.84], ["In", -0.02, 2.87, -2.86], ["Al", -2.95, -2.89, 0.0], ["Al", -2.94, 0.0, -2.9], ["Al", 2.96, -2.89, 0.0], ["Al", 2.95, 0.0, 2.89], ["Al", -2.95, 0.03, 2.91], ["Al", 2.96, 0.03, -2.91], ["Al", -2.94, 2.93, 0.02], ["Al", 2.95, 2.93, -0.03]], "-1, not settled": [["As", -1.52, 1.37, -1.36], ["As", 1.52, 1.37, 1.36], ["As", 1.52, -1.36, -1.38], ["As", -1.52, -1.37, 1.38], ["In", 0.03, 2.88, 2.87], ["In", 0.02, -2.88, -2.88], ["In", -0.02, -2.88, 2.87], ["In", -0.03, 2.88, -2.88], ["Al", -2.9, 0.01, -2.89], ["Al", 2.91, -2.89, -0.01], ["Al", -2.91, -2.89, 0.01], ["Al", 2.91, 0.01, 2.9], ["Al", -2.9, 2.91, 0.0], ["Al", 2.91, 0.01, -2.9], ["Al", -2.91, 0.0, 2.9], ["Al", 2.9, 2.91, 0.0]]}}}, "notes": {"on all the methods": ["Charges from +3 to −3 were calculated, in a supercell of 48 atoms whose images lie 10.0 Å apart. There, at one mean-value k-point, away from Γ, VASP relaxed 50 defect structures with PBEsol, and then, with r²SCAN, the best at each charge that the defect held. A relaxation stops, often at its first step in the second functional, once it is predicted to gain under 4 meV more in the first or 8 meV in the second (16 after its first step), and that gain is counted. One that runs out of steps may have up to 50 meV left. The size correction (after Kumagai and Oba) uses a static permittivity of 11.2. Of the structures in PBEsol, 24 began from random distortions, at charges of +3, +2, +1, 0, −1 and −2. Where PBEsol left other forms near the best there, the lowest few were relaxed in r²SCAN too. That stage found no clearly lower state that is counted. Afterwards the best structure was relaxed again in r²SCAN with another net moment: 4 μB at −1, 5 μB at −2 and 4 μB at −3. Such starting structures were picked by the spins that a hybrid or a second code had found in a first pass, by close d orbitals, or by the next charge's new spin. That gave a lower state, in the first supercell by 0.19 eV at −2 (from 1 to 5 μB) and 0.07 eV at −3 (from 0 to 4 μB). With 4 μB at −1 it is lower in the first supercell but higher in the larger one, and isn't counted. At the end the best structure was also tried with the net moment that a hybrid had found in a first pass: 4 μB at −1. That one was relaxed in r²SCAN in the first supercell and, if it was sound there, in the larger one, which decides. At −1 it gave no clearly lower state that is counted in r²SCAN.", "Only the nearest neighbours are listed, so longer bonds may be left out.", "Every value leaves out spin–orbit coupling, which in r²SCAN narrows the host's gap by 0.10 eV (5%). It is strong in the 5d shell of W, so any level or spin that involves that shell is less sure.", "The host was relaxed with its symmetry kept. On a coarser k-mesh that both codes took, VASP's gap with the supercell's PAW files differs from our DFT code's in HSE06 by +0.001 eV (+0.0%), and in DD-RSH-CAM by +0.015 eV (+0.7%).", "DD-RSH-CAM's share of exact exchange comes from the electronic permittivity in r²SCAN, and wasn't made self-consistent. Fitted to the screening in the random-phase approximation on r²SCAN's bands, its inverse range is 1.19 Å⁻¹.", "The search can still miss a lower structure. In 91 settled defects of a random sample, twelve further random starting structures at each charge that they held lowered the least energy at some Fermi level by over 0.1 eV in 11, in r²SCAN's first supercell. The median of those falls was 0.4 eV (17% of the gap), and the largest 1.9 eV. Counting unstable charges too, 27 of 424 states fell by over 0.1 eV. This record's values include no such further random structures.", "To scale any error here, 0.1 eV is 4.6% of this crystal's gap in HSE06. The tests and other runs of ours that the methods' notes cite mostly used earlier builds of the programs."], "on r²SCAN": ["At a charge of −1, HSE06's search found another spin lower, by up to 0.26 eV. That may not have been run or counted in r²SCAN, so its energy there may be too high, and a level wrong or missing.", "Aligned by the mean electrostatic potential, HSE06's valence-band top lies 0.21 eV below r²SCAN's, and its conduction-band bottom 0.07 eV above r²SCAN's, whose gap is 1.87 eV with the supercell's settings. Unless it is said below, a deep level stays put while those edges move, so its depth changes by that edge's shift.", "With r²SCAN, VASP also relaxed the states that are stable or nearly so in a larger supercell, of 96 atoms whose images lie 14.2 Å apart, and corrected them likewise. That changed their energies by −0.12 eV at +2, −0.06 eV at +1, −0.01 eV at 0, −0.10 eV at −1 and −0.05 eV at −2. The results include those changes, while the structures and the relaxation that follows a capture are the first cell's. Any other charge takes the change of the nearest one that was repeated. Counting from the valence-band top, the first cell alone gave (+2/+1) at 0.06 eV; (+1/0) at 1.24 eV; (0/−1) at 2.06 eV.", "At a charge of +2, with one unpaired electron and 83% of the atoms' spin on one W, it has 4 As at 2.45 Å, where Al had 4 As at 2.47 Å. At a charge of +1, with two unpaired electrons and 85% of the atoms' spin on one W, it has 4 As at 2.48 Å, where Al had 4 As at 2.47 Å. At a charge of 0, with three unpaired electrons and 85% of the atoms' spin on one W, it has 4 As at 2.51 Å, where Al had 4 As at 2.47 Å. At a charge of −1, it has 4 As at 2.46 Å, where Al had 4 As at 2.47 Å.", "These energies put the crystal 11 meV per atom above its competing phases of other formulas, which is within the functional's error, so it is taken as level with them, which narrows the chemical potentials' range or fixes them.", "At a charge of 0 the defect can capture a hole from the valence-band top, which frees 1.28 eV. The atoms then move, by 2.5 amu^½ Å in mass-weighted distance, and give 0.17 eV to phonons, so the emission peaks at 1.11 eV. Of that relaxation, 0.05 eV is the correction for the cell's size, mostly for the ions' polarisation beyond it. The motion and its forces are only those within the cell. By the forces that set off that motion, the phonons' mean energy is 28 meV, and so the Huang–Rhys factor is 6.1. That makes the band 0.16 eV wide at half its height in the cold, and 0.23 eV at 300 K. The two states' parabolas cross 1.8 eV up, which is the classical barrier to capture without light. Any error in HSE06's gap passes into these energies. Stiff modes rule the phonons' mean energy, so the Huang–Rhys factor is a lower bound. This isn't the light of a transition within W's own d or f shells, which wasn't calculated. In our tests of an earlier version of this method in GaN, emission peaks were 0.15 to 0.9 eV too low, or 4 to 26% of its gap.", "Where W has a partly filled d or f shell, its levels are less sure, since r²SCAN misplaces such a shell. The spin isn't settled, since in the first supercell, with two unpaired electrons the charge of −1 lies only about 0.04 eV higher than with none. That near the valence-band top, and at so high a charge, (+2/+1) may not lie in the gap at all, given the error of the correction for the cell's size.", "With the Fermi level at the valence-band top, the formation energy is 10.37 eV at a charge of −3. By these runs that charge is never stable, and in a larger cell the defect may not keep it.", "At a charge of +3, where it isn't stable, the last carriers may be the band's own, which only so small a cell holds near the defect. The level (+2/+1) lies inside r²SCAN's own valence band, and would leave the gap if it moved with that edge to HSE06's.", "The chemical potentials rest on energies at 0 K in r²SCAN, by our DFT code, of the elements, the host and any competing phases, each relaxed within its symmetry and searched for lower magnetic states in small cells. Those phases were picked from lists of known and predicted crystals by earlier calculations and learned potentials' estimates, so one may have been missed. Unmeasured cells that seem to be only the host with a little of the guest weren't counted."], "on HSE06": ["Our DFT code then relaxed the perfect cell and eleven of the defect's structures in HSE06, on the same lattice. The perfect cell's atoms moved by up to 0.01 Å, which gained 0.00 eV, and the defect's structures were given the same moves beforehand. The valence-band top and the gap of 2.15 eV are HSE06's by our DFT code for the crystal's own cell, whose atoms were relaxed likewise, but on a k-mesh and with its symmetry kept. That hardly changed the gap.", "At each structure's end our DFT code searched for a lower electronic state, with the net spin free. The atoms were held in that search, so it can miss a state that is lower only once they have moved. At a charge of −1 the state that counts is that search's, with four unpaired electrons, and lies 0.26 eV below the state with no net spin from which the search began, which is part of its gain on relaxing. At a charge of −3 it found a state 0.08 eV lower, with a net moment of 4.0 μB, which isn't counted, since a carrier is in a band or a wide orbital there, which gains too much by exchange with itself in so small a cell.", "With r²SCAN, VASP also relaxed the states that are stable or nearly so in a larger supercell, of 96 atoms whose images lie 14.2 Å apart, and corrected them likewise. That changed their energies by −0.12 eV at +2, −0.06 eV at +1, −0.01 eV at 0, −0.10 eV at −1 and −0.05 eV at −2. HSE06 wasn't run in that cell, and its energies at those charges are given the same changes. Any other charge takes the change of the nearest one that was repeated. But the hybrid's state takes +0.01 eV at −1 instead, which is r²SCAN's change for another of its structures or spins.", "As the Fermi level rises through the gap, the defect's charge goes from +2 to +1, then 0, then −1. (+2/+1) lies 0.02 eV above the valence-band top and 2.13 eV below the conduction-band bottom. (+1/0) lies 1.14 eV above the valence-band top and 1.01 eV below the conduction-band bottom. (0/−1) lies 1.88 eV above the valence-band top and 0.27 eV below the conduction-band bottom.", "Counting from the valence-band top, the study from r²SCAN's energies, in the same gap, has (+2/+1) at 0.12 eV; (+1/0) at 1.28 eV; (0/−1) at 1.98 eV.", "At a charge of +2, with one unpaired electron and 82% of the atoms' spin on one W, it has 4 As at 2.44 Å, where Al had 4 As at 2.47 Å. At a charge of +1, with two unpaired electrons and 79% of the atoms' spin on one W, it has 4 As at 2.47 Å, where Al had 4 As at 2.47 Å. At a charge of 0, with three unpaired electrons and 74% of the atoms' spin on one W, it has 4 As at 2.51 Å, where Al had 4 As at 2.47 Å. At a charge of −1, with four unpaired electrons and 69% of the atoms' spin on one W, it has 4 As at 2.54 Å, where Al had 4 As at 2.47 Å.", "The defect's own relaxation in HSE06 gained 0.01 eV at +3, 0.01 eV at +2, 0.01 eV at +1, 0.01 eV at 0, 0.27 eV at −1, 0.01 eV at −2 and 0.01 eV at −3.", "At a charge of 0 the defect can capture a hole from the valence-band top, which frees 1.14 eV. The atoms then move, by 2.6 amu^½ Å in mass-weighted distance, and give 0.18 eV to phonons, so the emission peaks at 0.97 eV. Of that relaxation, 0.05 eV is the correction for the cell's size, mostly for the ions' polarisation beyond it. The motion and its forces are only those within the cell. By the forces that set off that motion, the phonons' mean energy is 30 meV, and so the Huang–Rhys factor is 5.9. That makes the band 0.17 eV wide at half its height in the cold, and 0.24 eV at 300 K. The two states' parabolas cross 1.3 eV up, which is the classical barrier to capture without light. Any error in HSE06's gap passes into these energies. Stiff modes rule the phonons' mean energy, so the Huang–Rhys factor is a lower bound. This isn't the light of a transition within W's own d or f shells, which wasn't calculated. This hybrid's light, as it's calculated here, wasn't checked against measurement.", "Where W has a partly filled d or f shell, its levels are less sure, since its starting structures and spins come from semilocal functionals, and a hybrid too can misplace such a shell. That near the valence-band top, and at so high a charge, (+2/+1) may not lie in the gap at all, given the error of the correction for the cell's size."], "on DD-RSH-CAM": ["Our DFT code then relaxed the perfect cell and eleven of the defect's structures in DD-RSH-CAM, on the same lattice. The perfect cell's atoms hardly moved. The valence-band top and the gap of 2.26 eV are DD-RSH-CAM's by our DFT code for the crystal's own cell, whose atoms were relaxed likewise, but on a k-mesh and with its symmetry kept. That hardly changed the gap. DD-RSH-CAM's share of exact exchange falls from 100% at short range to 11% at long range, which is the inverse of the crystal's electronic permittivity, and is half way between at 0.4 Å.", "At each structure's end our DFT code searched for a lower electronic state, with the net spin free. The atoms were held in that search, so it can miss a state that is lower only once they have moved. At a charge of −1 the state that counts is that search's, with four unpaired electrons, and lies 0.33 eV below the state with no net spin from which the search began, which is part of its gain on relaxing. At a charge of −3 it found a state 0.15 eV lower, with a net moment of 4.0 μB, which isn't counted, since a carrier is in a band or a wide orbital there, which gains too much by exchange with itself in so small a cell.", "With r²SCAN, VASP also relaxed the states that are stable or nearly so in a larger supercell, of 96 atoms whose images lie 14.2 Å apart, and corrected them likewise. That changed their energies by −0.12 eV at +2, −0.06 eV at +1, −0.01 eV at 0, −0.10 eV at −1 and −0.05 eV at −2. DD-RSH-CAM wasn't run in that cell, and its energies at those charges are given the same changes. Any other charge takes the change of the nearest one that was repeated. But the hybrid's state takes +0.01 eV at −1 instead, which is r²SCAN's change for another of its structures or spins.", "As the Fermi level rises through the gap, the defect's charge goes from +1 to 0, then −1. (+1/0) lies 1.16 eV above the valence-band top and 1.09 eV below the conduction-band bottom. (0/−1) lies 1.92 eV above the valence-band top and 0.34 eV below the conduction-band bottom.", "Counting from the valence-band top, the study from r²SCAN's energies, in HSE06's gap of 2.2 eV, has (+2/+1) at 0.12 eV; (+1/0) at 1.28 eV; (0/−1) at 1.98 eV. That puts (+2/+1) 2.03 eV, (+1/0) 0.87 eV and (0/−1) 0.17 eV below HSE06's conduction-band bottom.", "At a charge of +1, with two unpaired electrons and 82% of the atoms' spin on one W, it has 4 As at 2.48 Å, where Al had 4 As at 2.47 Å. At a charge of 0, with three unpaired electrons and 76% of the atoms' spin on one W, it has 4 As at 2.51 Å, where Al had 4 As at 2.47 Å. At a charge of −1, with four unpaired electrons and 70% of the atoms' spin on one W, it has 4 As at 2.54 Å, where Al had 4 As at 2.47 Å.", "The defect's own relaxation in DD-RSH-CAM gained 0.01 eV at +3, 0.00 eV at +2, 0.00 eV at +1, 0.00 eV at 0, 0.34 eV at −1, 0.01 eV at −2 and 0.01 eV at −3.", "At a charge of 0 the defect can capture a hole from the valence-band top, which frees 1.16 eV. The atoms then move, by 2.8 amu^½ Å in mass-weighted distance, and give 0.18 eV to phonons, so the emission peaks at 0.98 eV. Of that relaxation, 0.05 eV is the correction for the cell's size, mostly for the ions' polarisation beyond it. The motion and its forces are only those within the cell. By the forces that set off that motion, the phonons' mean energy is 29 meV, and so the Huang–Rhys factor is 6.2. That makes the band 0.17 eV wide at half its height in the cold, and 0.24 eV at 300 K. The two states' parabolas cross 1.3 eV up, which is the classical barrier to capture without light. Any error in DD-RSH-CAM's gap passes into these energies. Stiff modes rule the phonons' mean energy, so the Huang–Rhys factor is a lower bound. This isn't the light of a transition within W's own d or f shells, which wasn't calculated. This hybrid's light, as it's calculated here, wasn't checked against measurement.", "Where W has a partly filled d or f shell, its levels are less sure, since its starting structures and spins come from semilocal functionals, and a hybrid too can misplace such a shell."]}, "run_times": ["HSE06 single point, with a search for lower states, in our DFT code, 2 runs (48 atoms): 122 to 238 s each on 8 vCPUs (AMD EPYC, Intel Xeon).", "HSE06 relaxation, with a search for lower states, in our DFT code, 12 runs (48 atoms): 112 to 1,328 s each on 8 vCPUs (AMD EPYC, Intel Xeon).", "HSE06 band edges of the host in our DFT code (8 atoms): 9 s on 16 vCPUs (AMD EPYC).", "HSE06 relaxation of the host's own cell in our DFT code (8 atoms): 13 s on 8 vCPUs (AMD EPYC).", "HSE06 band edges of the host in our DFT code (8 atoms): 14 s on 8 vCPUs (AMD EPYC).", "DD-RSH-CAM single point, with a search for lower states, in our DFT code, 2 runs (48 atoms): 136 to 237 s each on 8 vCPUs (AMD EPYC, Intel Xeon).", "DD-RSH-CAM relaxation, with a search for lower states, in our DFT code, 12 runs (48 atoms): 70 to 990 s each on 8 vCPUs (AMD EPYC, Intel Xeon).", "DD-RSH-CAM band edges of the host in our DFT code (8 atoms): 12 s on 16 vCPUs (AMD EPYC).", "DD-RSH-CAM relaxation of the host's own cell in our DFT code (8 atoms): 19 s on 8 vCPUs (AMD EPYC).", "DD-RSH-CAM band edges of the host in our DFT code (8 atoms): 50 s on 8 vCPUs (Intel Xeon).", "HSE06 single point of a reference in our DFT code, 2 runs (1 atoms): 9 to 14 s each on 8 vCPUs (AMD EPYC).", "r²SCAN single point, with a search for lower states, in our DFT code, 5 runs (48 atoms): 37 to 300 s each on 8 vCPUs (AMD EPYC, Intel Xeon).", "r²SCAN single point of a reference in our DFT code, 2 runs (1 atoms): 2 to 4 s each on 8 vCPUs (AMD EPYC)."]}